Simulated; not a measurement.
{"formula": "GdTa7O19", "space_group": "P-6c2", "property": "shifts of the vibrations at Γ with pressure", "method": {"name": "harmonic modes at Γ, from force constants by displacements in r²SCAN, in cells with 2% less and more volume, with the shape and atoms relaxed, in the same magnetic order", "program": "The DFT code, with our own scripts for the modes and their slopes", "known_error": "We haven't tested a magnet's slopes against measurement, but in 14 insulators without moments, half of 62 measured slopes, all under 10 cm⁻¹ per GPa, were met within 0.4."}, "notes": ["A Grüneisen parameter is −d ln ν/d ln V, and a slope is that times the frequency over the bulk modulus, both at zero pressure and 0 K.", "Under 50 cm⁻¹ neither a Grüneisen parameter nor a slope counts as a value, since a small error in the forces can change them much.", "In our tests, two codes' Grüneisen parameters differed by up to 0.15 for lines above 170 cm⁻¹, and mostly by up to 0.4 for those from 90 to 150, and none under 90 was compared. For a line near 90 cm⁻¹ that pressure softens fast, they were −5.9 and −4.4.", "Polar modes are taken at their transverse frequencies.", "The values leave out spin–orbit coupling.", "The remaining notes are on the crystal's structure and ground state.", "In a wide-gap oxide of Ti, V, Nb, Ta, Mo or W, the gap in r²SCAN is typically 0 to 15% below the measured edge of absorption, by our tests.", "With spin–orbit coupling a gap in r²SCAN is usually too narrow, so it needn't be nearer the real one than the gap without.", "r²SCAN can choose the wrong magnetic order, or give one to a crystal that really has none."], "caution": "The crystal's structure or ground state is in some doubt; see the notes after the results.", "structure": {"cell": {"a": 6.219, "c": 19.933}, "sites": [["Gd", "2a", 0, 0, 0], ["Ta", "2c", "1/3", "2/3", 0], ["Ta", "12l", 0.0268, 0.3338, 0.1559], ["O", "4g", 0, 0, 0.1315], ["O", "4h", "1/3", "2/3", 0.1669], ["O", "6k", 0.044, 0.2899, 0.25], ["O", "12l", 0.0969, 0.3809, 0.0563], ["O", "12l", 0.4205, 0.0871, 0.6534]], "relaxed_in": "r²SCAN", "starting_structure": "a calculated one from the Materials Project"}, "values": {"highest_mode_slope_cm-1_per_GPa": 4.6, "highest_mode_gruneisen_parameter": 0.93, "least_gruneisen_parameter_of_modes_from_50_cm-1": -2.0, "modes": [{"frequency_cm-1": 42, "symmetry": "E″", "allowed_in": "Raman", "gruneisen_parameter": null, "slope_cm-1_per_GPa": null, "kinetic_energy_and_motion": "Ta 82%"}, {"frequency_cm-1": 48, "symmetry": "E′", "allowed_in": "Raman and infrared", "gruneisen_parameter": null, "slope_cm-1_per_GPa": null, "kinetic_energy_and_motion": "Ta 87%"}, {"frequency_cm-1": 56, "symmetry": "E″", "allowed_in": "Raman", "gruneisen_parameter": -0.6, "slope_cm-1_per_GPa": -0.2, "kinetic_energy_and_motion": "Ta 94%"}, {"frequency_cm-1": 76, "symmetry": "A2′", "allowed_in": "neither Raman nor infrared", "gruneisen_parameter": 7.0, "slope_cm-1_per_GPa": 2.6, "kinetic_energy_and_motion": "Gd 85%"}, {"frequency_cm-1": 80, "symmetry": "E″", "allowed_in": "Raman", "gruneisen_parameter": 0.8, "slope_cm-1_per_GPa": 0.3, "kinetic_energy_and_motion": "Ta 56%, Gd 40%"}, {"frequency_cm-1": 80, "symmetry": "A2″", "allowed_in": "infrared", "gruneisen_parameter": 6.4, "slope_cm-1_per_GPa": 2.6, "kinetic_energy_and_motion": "Gd 73%, Ta 25%"}, {"frequency_cm-1": 90, "symmetry": "E′", "allowed_in": "Raman and infrared", "gruneisen_parameter": 0.9, "slope_cm-1_per_GPa": 0.4, "kinetic_energy_and_motion": "Gd 50%, Ta 45%"}, {"frequency_cm-1": 91, "symmetry": "E″", "allowed_in": "Raman", "gruneisen_parameter": 1.4, "slope_cm-1_per_GPa": 0.6, "kinetic_energy_and_motion": "Ta 83%"}, {"frequency_cm-1": 95, "symmetry": "A1″", "allowed_in": "neither Raman nor infrared", "gruneisen_parameter": 1.1, "slope_cm-1_per_GPa": 0.5, "kinetic_energy_and_motion": "Ta 78%, O 22%"}, {"frequency_cm-1": 125, "symmetry": "A2′", "allowed_in": "neither Raman nor infrared", "gruneisen_parameter": 0.0, "slope_cm-1_per_GPa": 0.0, "kinetic_energy_and_motion": "Ta 78%, O 22%"}, {"frequency_cm-1": 132, "symmetry": "E″", "allowed_in": "Raman", "gruneisen_parameter": 0.6, "slope_cm-1_per_GPa": 0.4, "kinetic_energy_and_motion": "Ta 85%"}, {"frequency_cm-1": 147, "symmetry": "E′", "allowed_in": "Raman and infrared", "gruneisen_parameter": 0.9, "slope_cm-1_per_GPa": 0.6, "kinetic_energy_and_motion": "Ta 50%, Gd 28%, O 22%"}, {"frequency_cm-1": 156, "symmetry": "A1′", "allowed_in": "Raman", "gruneisen_parameter": 0.9, "slope_cm-1_per_GPa": 0.7, "kinetic_energy_and_motion": "Ta 68%, O 32%"}, {"frequency_cm-1": 156, "symmetry": "A2″", "allowed_in": "infrared", "gruneisen_parameter": 0.7, "slope_cm-1_per_GPa": 0.6, "kinetic_energy_and_motion": "Ta 72%, O 23%"}, {"frequency_cm-1": 158, "symmetry": "E′", "allowed_in": "Raman and infrared", "gruneisen_parameter": 2.7, "slope_cm-1_per_GPa": 2.1, "kinetic_energy_and_motion": "Ta 50%, O 47%"}, {"frequency_cm-1": 158, "symmetry": "A2′", "allowed_in": "neither Raman nor infrared", "gruneisen_parameter": 1.2, "slope_cm-1_per_GPa": 0.9, "kinetic_energy_and_motion": "Ta 81%, O 18%"}, {"frequency_cm-1": 162, "symmetry": "E′", "allowed_in": "Raman and infrared", "gruneisen_parameter": 1.5, "slope_cm-1_per_GPa": 1.2, "kinetic_energy_and_motion": "Ta 54%, O 46%"}, {"frequency_cm-1": 163, "symmetry": "A2″", "allowed_in": "infrared", "gruneisen_parameter": 2.1, "slope_cm-1_per_GPa": 1.7, "kinetic_energy_and_motion": "Ta 62%, O 30%"}, {"frequency_cm-1": 163, "symmetry": "E″", "allowed_in": "Raman", "gruneisen_parameter": 2.6, "slope_cm-1_per_GPa": 2.1, "kinetic_energy_and_motion": "Ta 55%, O 33%"}, {"frequency_cm-1": 165, "symmetry": "A1″", "allowed_in": "neither Raman nor infrared", "gruneisen_parameter": 1.1, "slope_cm-1_per_GPa": 0.9, "kinetic_energy_and_motion": "Ta 94%"}, {"frequency_cm-1": 168, "symmetry": "E″", "allowed_in": "Raman", "gruneisen_parameter": 2.7, "slope_cm-1_per_GPa": 2.2, "kinetic_energy_and_motion": "Ta 63%, O 36%"}, {"frequency_cm-1": 170, "symmetry": "A1′", "allowed_in": "Raman", "gruneisen_parameter": 0.22, "slope_cm-1_per_GPa": 0.2, "kinetic_energy_and_motion": "Ta 81%, O 19%"}, {"frequency_cm-1": 177, "symmetry": "E′", "allowed_in": "Raman and infrared", "gruneisen_parameter": 0.59, "slope_cm-1_per_GPa": 0.5, "kinetic_energy_and_motion": "O 64%, Ta 35%"}, {"frequency_cm-1": 178, "symmetry": "E″", "allowed_in": "Raman", "gruneisen_parameter": -0.27, "slope_cm-1_per_GPa": -0.2, "kinetic_energy_and_motion": "Ta 54%, O 34%"}, {"frequency_cm-1": 187, "symmetry": "E′", "allowed_in": "Raman and infrared", "gruneisen_parameter": 0.21, "slope_cm-1_per_GPa": 0.2, "kinetic_energy_and_motion": "O 60%, Ta 34%"}, {"frequency_cm-1": 189, "symmetry": "A2′", "allowed_in": "neither Raman nor infrared", "gruneisen_parameter": -1.64, "slope_cm-1_per_GPa": -1.5, "kinetic_energy_and_motion": "O 86%"}, {"frequency_cm-1": 192, "symmetry": "A1′", "allowed_in": "Raman", "gruneisen_parameter": -2.0, "slope_cm-1_per_GPa": -1.9, "kinetic_energy_and_motion": "O 96%"}, {"frequency_cm-1": 201, "symmetry": "E′", "allowed_in": "Raman and infrared", "gruneisen_parameter": -1.04, "slope_cm-1_per_GPa": -1.0, "kinetic_energy_and_motion": "O 70%, Ta 29%"}, {"frequency_cm-1": 211, "symmetry": "A2′", "allowed_in": "neither Raman nor infrared", "gruneisen_parameter": -0.05, "slope_cm-1_per_GPa": -0.1, "kinetic_energy_and_motion": "O 65%, Ta 32%"}, {"frequency_cm-1": 217, "symmetry": "A2″", "allowed_in": "infrared", "gruneisen_parameter": -0.16, "slope_cm-1_per_GPa": -0.2, "kinetic_energy_and_motion": "O 96%"}, {"frequency_cm-1": 218, "symmetry": "A1″", "allowed_in": "neither Raman nor infrared", "gruneisen_parameter": -0.05, "slope_cm-1_per_GPa": -0.1, "kinetic_energy_and_motion": "O 67%, Ta 33%"}, {"frequency_cm-1": 219, "symmetry": "E′", "allowed_in": "Raman and infrared", "gruneisen_parameter": -0.62, "slope_cm-1_per_GPa": -0.7, "kinetic_energy_and_motion": "O 55%, Ta 45%"}, {"frequency_cm-1": 220, "symmetry": "A2′", "allowed_in": "neither Raman nor infrared", "gruneisen_parameter": 0.89, "slope_cm-1_per_GPa": 1.0, "kinetic_energy_and_motion": "O 51%, Ta 41%"}, {"frequency_cm-1": 220, "symmetry": "E″", "allowed_in": "Raman", "gruneisen_parameter": 0.15, "slope_cm-1_per_GPa": 0.2, "kinetic_energy_and_motion": "O 85%"}, {"frequency_cm-1": 225, "symmetry": "A1′", "allowed_in": "Raman", "gruneisen_parameter": 1.7, "slope_cm-1_per_GPa": 1.9, "kinetic_energy_and_motion": "O 53%, Ta 47%"}, {"frequency_cm-1": 233, "symmetry": "A2″", "allowed_in": "infrared", "gruneisen_parameter": 0.71, "slope_cm-1_per_GPa": 0.8, "kinetic_energy_and_motion": "Ta 86%"}, {"frequency_cm-1": 235, "symmetry": "A2′", "allowed_in": "neither Raman nor infrared", "gruneisen_parameter": 1.38, "slope_cm-1_per_GPa": 1.6, "kinetic_energy_and_motion": "Ta 81%, O 19%"}, {"frequency_cm-1": 241, "symmetry": "A1″", "allowed_in": "neither Raman nor infrared", "gruneisen_parameter": 0.87, "slope_cm-1_per_GPa": 1.0, "kinetic_energy_and_motion": "Ta 63%, O 37%"}, {"frequency_cm-1": 243, "symmetry": "A1′", "allowed_in": "Raman", "gruneisen_parameter": 0.36, "slope_cm-1_per_GPa": 0.4, "kinetic_energy_and_motion": "O 56%, Ta 44%"}, {"frequency_cm-1": 243, "symmetry": "E″", "allowed_in": "Raman", "gruneisen_parameter": 0.04, "slope_cm-1_per_GPa": 0.1, "kinetic_energy_and_motion": "O 93%"}, {"frequency_cm-1": 259, "symmetry": "E′", "allowed_in": "Raman and infrared", "gruneisen_parameter": 0.83, "slope_cm-1_per_GPa": 1.1, "kinetic_energy_and_motion": "O 51%, Ta 46%"}, {"frequency_cm-1": 270, "symmetry": "E′", "allowed_in": "Raman and infrared", "gruneisen_parameter": 0.93, "slope_cm-1_per_GPa": 1.2, "kinetic_energy_and_motion": "O 60%, Ta 40%"}, {"frequency_cm-1": 271, "symmetry": "A2″", "allowed_in": "infrared", "gruneisen_parameter": 2.75, "slope_cm-1_per_GPa": 3.7, "kinetic_energy_and_motion": "Ta 57%, O 41%"}, {"frequency_cm-1": 278, "symmetry": "E″", "allowed_in": "Raman", "gruneisen_parameter": 1.16, "slope_cm-1_per_GPa": 1.6, "kinetic_energy_and_motion": "O 81%, Ta 18%"}, {"frequency_cm-1": 291, "symmetry": "A2″", "allowed_in": "infrared", "gruneisen_parameter": 0.46, "slope_cm-1_per_GPa": 0.7, "kinetic_energy_and_motion": "O 91%"}, {"frequency_cm-1": 291, "symmetry": "E″", "allowed_in": "Raman", "gruneisen_parameter": 1.74, "slope_cm-1_per_GPa": 2.5, "kinetic_energy_and_motion": "O 63%, Ta 37%"}, {"frequency_cm-1": 298, "symmetry": "E′", "allowed_in": "Raman and infrared", "gruneisen_parameter": 0.7, "slope_cm-1_per_GPa": 1.0, "kinetic_energy_and_motion": "O 80%, Ta 20%"}, {"frequency_cm-1": 310, "symmetry": "E″", "allowed_in": "Raman", "gruneisen_parameter": 0.73, "slope_cm-1_per_GPa": 1.1, "kinetic_energy_and_motion": "O 78%, Ta 21%"}, {"frequency_cm-1": 311, "symmetry": "A2′", "allowed_in": "neither Raman nor infrared", "gruneisen_parameter": 1.6, "slope_cm-1_per_GPa": 2.5, "kinetic_energy_and_motion": "O 81%, Ta 19%"}, {"frequency_cm-1": 313, "symmetry": "A1″", "allowed_in": "neither Raman nor infrared", "gruneisen_parameter": -0.3, "slope_cm-1_per_GPa": -0.5, "kinetic_energy_and_motion": "O 94%"}, {"frequency_cm-1": 314, "symmetry": "E′", "allowed_in": "Raman and infrared", "gruneisen_parameter": 0.87, "slope_cm-1_per_GPa": 1.3, "kinetic_energy_and_motion": "O 88%"}, {"frequency_cm-1": 320, "symmetry": "A1′", "allowed_in": "Raman", "gruneisen_parameter": 1.97, "slope_cm-1_per_GPa": 3.1, "kinetic_energy_and_motion": "O 82%, Ta 18%"}, {"frequency_cm-1": 325, "symmetry": "E′", "allowed_in": "Raman and infrared", "gruneisen_parameter": 0.87, "slope_cm-1_per_GPa": 1.4, "kinetic_energy_and_motion": "O 83%, Ta 17%"}, {"frequency_cm-1": 327, "symmetry": "A2″", "allowed_in": "infrared", "gruneisen_parameter": 1.6, "slope_cm-1_per_GPa": 2.6, "kinetic_energy_and_motion": "O 95%"}, {"frequency_cm-1": 336, "symmetry": "A1″", "allowed_in": "neither Raman nor infrared", "gruneisen_parameter": 1.49, "slope_cm-1_per_GPa": 2.5, "kinetic_energy_and_motion": "O 97%"}, {"frequency_cm-1": 340, "symmetry": "E″", "allowed_in": "Raman", "gruneisen_parameter": 0.44, "slope_cm-1_per_GPa": 0.7, "kinetic_energy_and_motion": "O 85%"}, {"frequency_cm-1": 345, "symmetry": "E′", "allowed_in": "Raman and infrared", "gruneisen_parameter": 0.78, "slope_cm-1_per_GPa": 1.3, "kinetic_energy_and_motion": "O 92%"}, {"frequency_cm-1": 349, "symmetry": "A2′", "allowed_in": "neither Raman nor infrared", "gruneisen_parameter": 0.29, "slope_cm-1_per_GPa": 0.5, "kinetic_energy_and_motion": "O 96%"}, {"frequency_cm-1": 353, "symmetry": "E′", "allowed_in": "Raman and infrared", "gruneisen_parameter": 0.98, "slope_cm-1_per_GPa": 1.7, "kinetic_energy_and_motion": "O 79%, Ta 21%"}, {"frequency_cm-1": 353, "symmetry": "A1′", "allowed_in": "Raman", "gruneisen_parameter": 0.47, "slope_cm-1_per_GPa": 0.8, "kinetic_energy_and_motion": "O 96%"}, {"frequency_cm-1": 359, "symmetry": "E′", "allowed_in": "Raman and infrared", "gruneisen_parameter": 1.08, "slope_cm-1_per_GPa": 1.9, "kinetic_energy_and_motion": "O 89%"}, {"frequency_cm-1": 380, "symmetry": "A2′", "allowed_in": "neither Raman nor infrared", "gruneisen_parameter": 1.17, "slope_cm-1_per_GPa": 2.2, "kinetic_energy_and_motion": "O 90%"}, {"frequency_cm-1": 381, "symmetry": "E″", "allowed_in": "Raman", "gruneisen_parameter": 1.34, "slope_cm-1_per_GPa": 2.5, "kinetic_energy_and_motion": "O 94%"}, {"frequency_cm-1": 393, "symmetry": "E′", "allowed_in": "Raman and infrared", "gruneisen_parameter": 1.27, "slope_cm-1_per_GPa": 2.5, "kinetic_energy_and_motion": "O 92%"}, {"frequency_cm-1": 399, "symmetry": "E″", "allowed_in": "Raman", "gruneisen_parameter": 1.55, "slope_cm-1_per_GPa": 3.1, "kinetic_energy_and_motion": "O 95%"}, {"frequency_cm-1": 409, "symmetry": "E′", "allowed_in": "Raman and infrared", "gruneisen_parameter": 1.34, "slope_cm-1_per_GPa": 2.7, "kinetic_energy_and_motion": "O 92%"}, {"frequency_cm-1": 413, "symmetry": "A1′", "allowed_in": "Raman", "gruneisen_parameter": 0.73, "slope_cm-1_per_GPa": 1.5, "kinetic_energy_and_motion": "O 96%"}, {"frequency_cm-1": 418, "symmetry": "A1″", "allowed_in": "neither Raman nor infrared", "gruneisen_parameter": 0.75, "slope_cm-1_per_GPa": 1.6, "kinetic_energy_and_motion": "O 89%"}, {"frequency_cm-1": 426, "symmetry": "A2″", "allowed_in": "infrared", "gruneisen_parameter": 0.2, "slope_cm-1_per_GPa": 0.4, "kinetic_energy_and_motion": "O 99%"}, {"frequency_cm-1": 428, "symmetry": "A2′", "allowed_in": "neither Raman nor infrared", "gruneisen_parameter": -0.06, "slope_cm-1_per_GPa": -0.1, "kinetic_energy_and_motion": "O 88%"}, {"frequency_cm-1": 437, "symmetry": "A1′", "allowed_in": "Raman", "gruneisen_parameter": 0.56, "slope_cm-1_per_GPa": 1.2, "kinetic_energy_and_motion": "O 81%, Ta 19%"}, {"frequency_cm-1": 468, "symmetry": "A2′", "allowed_in": "neither Raman nor infrared", "gruneisen_parameter": 0.48, "slope_cm-1_per_GPa": 1.1, "kinetic_energy_and_motion": "O 94%"}, {"frequency_cm-1": 469, "symmetry": "E″", "allowed_in": "Raman", "gruneisen_parameter": 2.64, "slope_cm-1_per_GPa": 6.1, "kinetic_energy_and_motion": "O 98%; stretches Ta–O"}, {"frequency_cm-1": 470, "symmetry": "A1″", "allowed_in": "neither Raman nor infrared", "gruneisen_parameter": 0.17, "slope_cm-1_per_GPa": 0.4, "kinetic_energy_and_motion": "O 96%"}, {"frequency_cm-1": 470, "symmetry": "A2″", "allowed_in": "infrared", "gruneisen_parameter": 0.15, "slope_cm-1_per_GPa": 0.3, "kinetic_energy_and_motion": "O 96%"}, {"frequency_cm-1": 478, "symmetry": "A1′", "allowed_in": "Raman", "gruneisen_parameter": 0.29, "slope_cm-1_per_GPa": 0.7, "kinetic_energy_and_motion": "O 95%"}, {"frequency_cm-1": 488, "symmetry": "E″", "allowed_in": "Raman", "gruneisen_parameter": 2.47, "slope_cm-1_per_GPa": 6.0, "kinetic_energy_and_motion": "O 98%; stretches Ta–O"}, {"frequency_cm-1": 488, "symmetry": "A2′", "allowed_in": "neither Raman nor infrared", "gruneisen_parameter": 1.01, "slope_cm-1_per_GPa": 2.5, "kinetic_energy_and_motion": "O 91%"}, {"frequency_cm-1": 498, "symmetry": "E′", "allowed_in": "Raman and infrared", "gruneisen_parameter": 2.28, "slope_cm-1_per_GPa": 5.6, "kinetic_energy_and_motion": "O 98%; stretches Ta–O"}, {"frequency_cm-1": 502, "symmetry": "E′", "allowed_in": "Raman and infrared", "gruneisen_parameter": 2.27, "slope_cm-1_per_GPa": 5.7, "kinetic_energy_and_motion": "O 98%; stretches Ta–O"}, {"frequency_cm-1": 530, "symmetry": "A2″", "allowed_in": "infrared", "gruneisen_parameter": 1.83, "slope_cm-1_per_GPa": 4.8, "kinetic_energy_and_motion": "O 97%; stretches Ta–O"}, {"frequency_cm-1": 535, "symmetry": "E″", "allowed_in": "Raman", "gruneisen_parameter": 2.21, "slope_cm-1_per_GPa": 5.9, "kinetic_energy_and_motion": "O 99%; stretches Ta–O"}, {"frequency_cm-1": 566, "symmetry": "E′", "allowed_in": "Raman and infrared", "gruneisen_parameter": 2.13, "slope_cm-1_per_GPa": 6.0, "kinetic_energy_and_motion": "O 99%; stretches Ta–O"}, {"frequency_cm-1": 571, "symmetry": "A1″", "allowed_in": "neither Raman nor infrared", "gruneisen_parameter": 0.98, "slope_cm-1_per_GPa": 2.8, "kinetic_energy_and_motion": "O 98%"}, {"frequency_cm-1": 574, "symmetry": "A1′", "allowed_in": "Raman", "gruneisen_parameter": 0.96, "slope_cm-1_per_GPa": 2.7, "kinetic_energy_and_motion": "O 97%"}, {"frequency_cm-1": 585, "symmetry": "E″", "allowed_in": "Raman", "gruneisen_parameter": 1.81, "slope_cm-1_per_GPa": 5.2, "kinetic_energy_and_motion": "O 99%; stretches Ta–O"}, {"frequency_cm-1": 625, "symmetry": "E′", "allowed_in": "Raman and infrared", "gruneisen_parameter": 1.59, "slope_cm-1_per_GPa": 4.9, "kinetic_energy_and_motion": "O 99%; stretches Ta–O"}, {"frequency_cm-1": 628, "symmetry": "A2″", "allowed_in": "infrared", "gruneisen_parameter": 1.89, "slope_cm-1_per_GPa": 5.9, "kinetic_energy_and_motion": "O 100%; stretches Ta–O"}, {"frequency_cm-1": 630, "symmetry": "A1″", "allowed_in": "neither Raman nor infrared", "gruneisen_parameter": 1.82, "slope_cm-1_per_GPa": 5.7, "kinetic_energy_and_motion": "O 100%; stretches Ta–O"}, {"frequency_cm-1": 634, "symmetry": "A2′", "allowed_in": "neither Raman nor infrared", "gruneisen_parameter": 1.85, "slope_cm-1_per_GPa": 5.8, "kinetic_energy_and_motion": "O 100%; stretches Ta–O"}, {"frequency_cm-1": 636, "symmetry": "A1′", "allowed_in": "Raman", "gruneisen_parameter": 1.81, "slope_cm-1_per_GPa": 5.7, "kinetic_energy_and_motion": "O 100%; stretches Ta–O"}, {"frequency_cm-1": 655, "symmetry": "E″", "allowed_in": "Raman", "gruneisen_parameter": 1.59, "slope_cm-1_per_GPa": 5.2, "kinetic_energy_and_motion": "O 99%; stretches Ta–O"}, {"frequency_cm-1": 656, "symmetry": "E″", "allowed_in": "Raman", "gruneisen_parameter": 1.56, "slope_cm-1_per_GPa": 5.1, "kinetic_energy_and_motion": "O 99%; stretches Ta–O"}, {"frequency_cm-1": 678, "symmetry": "E′", "allowed_in": "Raman and infrared", "gruneisen_parameter": 1.49, "slope_cm-1_per_GPa": 5.0, "kinetic_energy_and_motion": "O 99%; stretches Ta–O"}, {"frequency_cm-1": 684, "symmetry": "E′", "allowed_in": "Raman and infrared", "gruneisen_parameter": 1.54, "slope_cm-1_per_GPa": 5.2, "kinetic_energy_and_motion": "O 99%; stretches Ta–O"}, {"frequency_cm-1": 703, "symmetry": "E″", "allowed_in": "Raman", "gruneisen_parameter": 1.67, "slope_cm-1_per_GPa": 5.8, "kinetic_energy_and_motion": "O 99%; stretches Ta–O"}, {"frequency_cm-1": 710, "symmetry": "E″", "allowed_in": "Raman", "gruneisen_parameter": 1.65, "slope_cm-1_per_GPa": 5.8, "kinetic_energy_and_motion": "O 99%; stretches Ta–O"}, {"frequency_cm-1": 764, "symmetry": "A2′", "allowed_in": "neither Raman nor infrared", "gruneisen_parameter": 1.32, "slope_cm-1_per_GPa": 5.0, "kinetic_energy_and_motion": "O 93%; stretches Ta–O"}, {"frequency_cm-1": 853, "symmetry": "A1″", "allowed_in": "neither Raman nor infrared", "gruneisen_parameter": 1.26, "slope_cm-1_per_GPa": 5.3, "kinetic_energy_and_motion": "O 98%; stretches Ta–O"}, {"frequency_cm-1": 854, "symmetry": "A1′", "allowed_in": "Raman", "gruneisen_parameter": 1.26, "slope_cm-1_per_GPa": 5.3, "kinetic_energy_and_motion": "O 99%; stretches Ta–O"}, {"frequency_cm-1": 882, "symmetry": "E′", "allowed_in": "Raman and infrared", "gruneisen_parameter": 1.03, "slope_cm-1_per_GPa": 4.5, "kinetic_energy_and_motion": "O 100%; stretches Ta–O"}, {"frequency_cm-1": 884, "symmetry": "E′", "allowed_in": "Raman and infrared", "gruneisen_parameter": 1.03, "slope_cm-1_per_GPa": 4.5, "kinetic_energy_and_motion": "O 100%; stretches Ta–O"}, {"frequency_cm-1": 921, "symmetry": "E″", "allowed_in": "Raman", "gruneisen_parameter": 0.99, "slope_cm-1_per_GPa": 4.5, "kinetic_energy_and_motion": "O 100%; stretches Ta–O"}, {"frequency_cm-1": 923, "symmetry": "E″", "allowed_in": "Raman", "gruneisen_parameter": 0.99, "slope_cm-1_per_GPa": 4.5, "kinetic_energy_and_motion": "O 100%; stretches Ta–O"}, {"frequency_cm-1": 937, "symmetry": "A2″", "allowed_in": "infrared", "gruneisen_parameter": 1.02, "slope_cm-1_per_GPa": 4.7, "kinetic_energy_and_motion": "O 98%; stretches Ta–O"}, {"frequency_cm-1": 991, "symmetry": "A1″", "allowed_in": "neither Raman nor infrared", "gruneisen_parameter": 0.93, "slope_cm-1_per_GPa": 4.6, "kinetic_energy_and_motion": "O 96%; stretches Ta–O"}], "bulk_modulus_GPa": 202, "percent_change_of_axes_for_1_percent_of_volume": {"a": 0.33, "c": 0.34}}, "ground_state": {"method": "r²SCAN", "program": "dft", "energy_above_hull_meV_per_atom": 0, "magnetic_order": "ferromagnetic", "kind_of_order_is_decided_in_this_method": false}, "notes_on_the_results": {"notes": ["A separate calculation of its harmonic spectrum, by frozen waves, found no imaginary mode at its own wavevectors.", "The remaining notes are on the crystal's structure and ground state.", "The magnetic order is undecided, since the lowest states are too close to rank with confidence.", "The ground state's band edges weren't searched for again with spin–orbit coupling, so its gap with that may be too wide."]}, "run_times": {"this_property": ["r²SCAN relaxation in a fixed cell, 7 runs (54 atoms, 72 k-points, spin-polarised): from 2.1 min (3 steps) to 5.2 min (6 steps) on 16 vCPUs (AMD EPYC), summing to 21 min.", "r²SCAN finite-difference Γ-point phonons with their ground state, 3 runs (54 atoms, 32 k-points, spin-polarised): 20 to 21 min each on 16 vCPUs (AMD EPYC), summing to 62 min.", "Together these used 22 vCPU-hours."]}}